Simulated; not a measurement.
{"formula": "PbHo2S4", "space_group": "Pnma", "property": "orbital make-up of the electronic states", "method": {"name": "r²SCAN, with Löwdin's projections of the states", "program": "our DFT code", "known_error": "In our tests on 61 crystals, our DFT code and VASP agreed within 0.05 eV on a centre and 1 point on a share nine times in ten, but another choice of orbitals often changes a share by 10 to 60% of itself, and typically moves a centre by 0.1 eV, or by 0.3 for an early metal's d and 0.7 for a metal's p."}, "notes": ["Our DFT code projects the states on free atoms' orbitals, made orthogonal by Löwdin's method, and our own script averages over energy, so counts and shares are approximate.", "A shell's centre is the mean energy of the middle 80% of its filled states, over all its element's atoms, and its marks are the means around their 10% and 90% points. Its count includes its share of the bonds, so a formally empty shell has one too.", "Energies are from the valence-band top, and states are counted down to −17 eV. A shell may have gaps between its marks, so its centre is a mean and needn't be a level. Weight in a distant band can pull a mark far out, and the centre too.", "The shares of the highest filled and the lowest empty state are means over any states that are degenerate with them. Those within 0.3 eV can differ, since a flatter band nearby can outweigh that state.", "The rest of the states lies in shells that aren't named, such as most elements' outer s, or in no orbital, as between the atoms. Most metals' empty p shells aren't projected on, so their neighbours' counts and shares take in part of that weight.", "The d shell of Ho is wide enough to take in part of the neighbours' states, so its weight in the filled states can be too high.", "These states are calculated without spin–orbit coupling, which would split Pb 6p.", "The remaining notes are on the crystal's structure and ground state.", "Ho is calculated as trivalent, with its 4f electrons held in the core, so their moment and levels are left out. Its PAW file is pslibrary's, regenerated with an added f projector that was set by agreement with VASP.", "The gap in r²SCAN is usually too narrow, but the 4f levels that are left out, above all Pr's and Tb's, can really lie inside a wide gap, and make the real one narrower still.", "With spin–orbit coupling a gap in r²SCAN is usually too narrow, so it needn't be nearer the real one than the gap without.", "The ground state's values with spin–orbit coupling are our DFT code's without it, plus the changes that VASP finds in r²SCAN, since our DFT code can't add it with our PAW files that hold 4f electrons in the core."], "caution": "The crystal's structure or ground state is in some doubt; see the notes after the results.", "structure": {"cell": {"a": 12.013, "b": 3.957, "c": 14.354}, "sites": [["Pb", "4c", 0.2238, 0.25, 0.1627], ["Ho", "4c", 0.0615, 0.25, 0.3911], ["Ho", "4c", 0.0833, 0.25, 0.8991], ["S", "4c", 0.0873, 0.25, 0.5772], ["S", "4c", 0.2937, 0.25, 0.8292], ["S", "4c", 0.3727, 0.25, 0.5268], ["S", "4c", 0.4842, 0.25, 0.2879]], "relaxed_in": "r²SCAN", "starting_structure": "a calculated one from the Materials Project"}, "values": {"filled_shells": {"Pb 6s": {"electrons_per_atom": 2.0, "centre_eV": -6.67, "lower_mark_eV": -8.4, "upper_mark_eV": -1.3}, "Pb 6p": {"electrons_per_atom": 1.4, "centre_eV": null, "lower_mark_eV": null, "upper_mark_eV": -1.4}, "Ho 5d": {"electrons_per_atom": 1.8, "centre_eV": null, "lower_mark_eV": null, "upper_mark_eV": -1.0}, "S 3p": {"electrons_per_atom": 4.8, "centre_eV": -1.75, "lower_mark_eV": -3.2, "upper_mark_eV": -0.6}}, "shares_within_0.3_eV_of_the_valence_band_top_percent": {"S 3p": 89, "Pb 6s": 4, "Ho 5d": 3, "Pb 6p": 1, "the rest": 2}, "shares_within_0.3_eV_of_the_conduction_band_bottom_percent": {"Ho 5d": 51, "Pb 6p": 29, "S 3p": 9, "the rest": 10}, "shares_of_the_highest_filled_state_percent": {"S 3p": 94, "Ho 5d": 3, "Pb 6s": 1, "the rest": 2}, "shares_of_the_lowest_empty_state_percent": {"Ho 5d": 47, "Pb 6p": 35, "S 3p": 8, "the rest": 9}}, "ground_state": {"method": "r²SCAN", "program": "our DFT code", "energy_above_hull_meV_per_atom": 0, "magnetic_order_without_4f_moments": "none"}, "notes_on_the_results": {"notes": ["Part of Pb 6p lies far down, among the s bands, which pull its lower mark down to −11.7 eV, and can pull its centre too, which comes out at −3.77 eV, so neither is given as a value.", "Part of Ho 5d lies far down, among the s bands, which pull its lower mark down to −11.5 eV, and can pull its centre too, which comes out at −3.35 eV, so neither is given as a value.", "The remaining notes are on the crystal's structure and ground state.", "The ground state's band edges weren't searched for again with spin–orbit coupling, so its gap with that may be too wide."]}, "run_times": {"this_property": ["Our DFT code, r²SCAN single point with density of states (28 atoms, 63 k-points, 280-point k-mesh for the density of states): 67 s on 16 vCPUs (AMD EPYC)."]}}